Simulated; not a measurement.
{"formula": "CdMn(CO3)2", "space_group": "R-3", "property": "magnetic ground state among collinear orders", "method": {"name": "r²SCAN+U (U = 1.7 eV on Mn)", "program": "dft", "known_error": "On oxides and halides with a U in our tests, it told rightly whether a magnet has a net moment or is an antiferromagnet in 158 of 184, missed measured ordered moments by 0.3 μB on average, and gave an order to 10 of 11 that really have none. Its competing phases and elements may have used any of our builds. Put on one zero, their energies agreed within 0.13 meV per atom in nine of ten, but about one magnetic run in fifty ended in another state."}, "notes": ["The moments are spins alone, and a site's is that within a sphere whose radius is about 0.4 of its atom's shortest bond.", "In our tests on oxides of divalent Mn or Ni, the gap in r²SCAN with a U was mostly too narrow, by up to 1.8 eV.", "The nearest spins form triangles, whose three spins can't all be opposed. So a non-collinear order, which this search leaves out, may be lower."], "caution": "Some of these results are doubtful; see the notes after them.", "values": {"magnetic_order": "antiferromagnetic", "kind_of_order_is_decided_in_this_method": true, "net_moment_μB_per_formula_unit": 0.0, "site_moments_μB": {"Mn": [4.3, -4.3]}, "list_of_orders": [{"order": "the ground state's order (spins opposed in 2/3 of the Mn–Mn pairs at 4.86 Å and 1/3 at 6.01 Å)", "energy_meV_per_magnetic_atom": -2.0}, {"order": "spins opposed in 2/3 of the Mn–Mn pairs at 4.86 Å and 2/3 at 6.01 Å", "energy_meV_per_magnetic_atom": -2.0}, {"order": "spins opposed in none of the Mn–Mn pairs at 4.86 Å and all at 6.01 Å", "energy_meV_per_magnetic_atom": -0.1}, {"order": "parallel spins", "energy_meV_per_magnetic_atom": 0}]}, "structure": {"cell": {"a": 4.864, "c": 15.935}, "sites": [["Cd", "3a", 0, 0, 0], ["Mn", "3b", 0, 0, 0.5], ["C", "6c", 0, 0, 0.2477], ["O", "18f", 0.0156, 0.2718, 0.2478]], "relaxed_in": "r²SCAN+U (U = 1.7 eV on Mn)", "starting_structure": "a calculated one from the Open Quantum Materials Database"}, "ground_state": {"method": "r²SCAN+U", "program": "dft", "energy_above_hull_meV_per_atom": 0}, "notes_on_the_results": {"notes": ["By their coarse meshes of k-points, the list's energies can be several meV off.", "Spins are opposed in 2/3 of the Mn–Mn pairs at 4.86 Å and in 1/3 at 6.01 Å. The spins form alternating (101) layers, 4.1 Å apart.", "This is the lowest state found from four collinear starts. The list's distances and energies, per Mn, are from rougher runs with fewer k-points, on the structure relaxed from parallel spins. With the full k-points, and relaxed only where that promised a gain, this state lies 2.0 meV per Mn below parallel spins. Relaxing this order promised next to no gain, so its structure is the one to which the parallel start relaxed."]}}